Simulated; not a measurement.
{"formula": "La2Au4SnSb", "space_group": "P-3m1", "property": "Bader charges", "method": {"name": "r²SCAN, with Bader's analysis of the density", "program": "our DFT code", "known_error": "In our tests on over 100 crystals, our DFT code's and VASP's mean charges of an element differed by 0.01 e in the median, and by about 0.3 e at most, in perchlorates, where our DFT code's match a calculation with all the electrons."}, "notes": ["Sites are numbered by element in the order of the structure's list, and are given only where an element's atoms differ by 0.05 e or more.", "A Bader charge is not an oxidation state: in a salt it's usually smaller, and in an alloy it also counts how the atoms share the space.", "Our own script averages the atoms' charges, and gives any maximum of the density on a bond between two like atoms of a non-metal or metalloid to those atoms.", "Electrons between the atoms, as in an electride, count as an atom's unless the density has a maximum there.", "The values leave out spin–orbit coupling."], "values": {"mean_charges_e": {"La": 1.69, "Au": -0.84, "Sn": 0.14, "Sb": -0.15}, "charges_of_unlike_sites_e": {"Au1": -0.8, "Au2": -0.88}, "mean_basin_volumes_Å3": {"La": 21.4, "Au": 24.5, "Sn": 25.2, "Sb": 27.4}}, "structure": {"cell": {"a": 4.804, "c": 9.691}, "sites": [["La", "2d", "1/3", "2/3", 0.2532], ["Au", "2d", "1/3", "2/3", 0.6075], ["Au", "2d", "1/3", "2/3", 0.9068], ["Sn", "1a", 0, 0, 0], ["Sb", "1b", 0, 0, 0.5]], "relaxed_in": "r²SCAN", "starting_structure": "a calculated one from the Open Quantum Materials Database"}, "ground_state": {"method": "r²SCAN", "program": "our DFT code", "energy_above_hull_meV_per_atom": 21, "magnetic_order": "none"}, "run_times": {"this_property": ["Our DFT code, r²SCAN single point with Bader charges (8 atoms, 500 k-points): 23 s on 4 vCPUs (AMD EPYC)."]}}